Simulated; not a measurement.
{"formula": "HoN", "space_group": "Fm-3m", "property": "a lanthanide's 4f levels, the gap with them, and whether a valence holds", "method": {"name": "r²SCAN+U on the 4f shell, starting from the crystal as relaxed in r²SCAN", "program": "our DFT code", "settings": {"U": 5, "valence": 3}, "run_in": "r²SCAN+U, with Ho³⁺ and U = 5 eV", "in_general": "The crystal is recalculated, unmoved, with U on the 4f electrons, their spins usually parallel, without spin–orbit coupling or multiplets. Gaps are mostly too narrow: at U = 5 eV, EuO gets 0.3 eV in its measured cell, against 0.9 measured (Steeneken, arXiv:1203.6771), and less if relaxed without U. Trivalent ions' 4f levels lie 1.5 to 2.5 eV too low against anions' states, which widens Ce³⁺'s gaps. Our DFT code or VASP gives the states and their weights on the 4f shell, and our own scripts steer the shell to its valence and read the levels from those weights.", "caveats": ["The U of 5 eV was chosen here among published values, partly by the measured gaps of the lanthanides' sesquioxides, which may have included this crystal.", "Our PAW files hold the 4f electrons of Ho in the core, as those of a trivalent ion, so its 4f moments and levels are left out unless a method treats that shell by name."]}, "notes": ["Which orbitals are filled was chosen by a search in PBEsol+U, which doesn't prove that no filling is lower."], "structure": {"cell": {"a": 4.85}, "sites": [["Ho", "4a", 0, 0, 0], ["N", "4b", 0.5, 0.5, 0.5]], "relaxed_in": "r²SCAN", "starting_structure": "a measured one from the Crystallography Open Database"}, "values": {"band_gap_with_the_4f_electrons_by_r²SCAN+U_in_eV": 0, "position_of_the_highest_filled_4f_level_by_r²SCAN+U_in_eV": -4.1, "position_of_the_lowest_empty_4f_level_by_r²SCAN+U_in_eV": 3.8, "whether_the_4f_shell_keeps_its_valence_in_r²SCAN+U": true}, "notes_on_the_results": {"notes": ["4f levels: our DFT code calculated the crystal again in r²SCAN+U, with U − J = 5 eV on Ho's 4f electrons, which are in the valence, without spin–orbit coupling and without moving an atom. It started Ho as Ho³⁺, 4f¹⁰, with all 4f spins parallel.", "The shell keeps that count. Its empty orbitals take 0.04 electrons more, by mixing with the neighbours' states.", "The highest filled 4f level is centred 4.1 eV below the Fermi level, and the lowest empty one 3.8 eV above the Fermi level.", "Band gap with the 4f electrons: none.", "The spin moment on Ho is 3.99 μB, and the net spin moment 4.00 μB per formula unit. By Hund's rules the free ion has an orbital moment too, which is left out here, and which adds to the spin, for J = 8 and gJ = 10.00 μB."]}, "run_times": {"this_calculation": ["Our DFT code, r²SCAN+U ground state, after a search of 4f occupations in PBEsol+U (2 atoms, 6×6×6 k-mesh, spin-polarised): 5 s on 16 vCPUs (Intel Xeon)."]}}